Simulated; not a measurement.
{"formula": "ScMn2Ni9", "space_group": "P4/mmm", "property": "plasma frequency and Fermi velocity", "method": {"name": "r²SCAN", "program": "The DFT code and BoltzTraP2 26.3.1", "known_error": "In our tests on 28 metals, its plasma frequencies missed the measured ones by 13% in the median and were mostly too high, most of all in the magnets Fe and FeSn, at 1.7 and 2.6 times the measured."}, "notes": ["BoltzTraP2 interpolated the bands from 355 irreducible k-points. The sums over the Fermi surface are at 300 K, without spin–orbit coupling. The plasma frequency is Drude's, unscreened. All electrons are taken to have one mean free path λ, which isn't calculated. Correlations that make electrons heavier are left out.", "These are the figures of the magnetic order that is given, and can change much with that order.", "The remaining notes are on the crystal's structure and ground state.", "r²SCAN can give a metal moments that are too large, or that the real one lacks, and can choose the wrong order."], "structure": {"cell": {"a": 3.595, "c": 10.758}, "sites": [["Sc", "1a", 0, 0, 0], ["Mn", "2g", 0, 0, 0.3386], ["Ni", "1c", 0.5, 0.5, 0], ["Ni", "2e", 0, 0.5, 0.5], ["Ni", "2h", 0.5, 0.5, 0.3367], ["Ni", "4i", 0, 0.5, 0.1763]], "relaxed_in": "r²SCAN", "starting_structure": "a calculated one from the Alexandria database"}, "values": {"plasma_frequency_eV": 3.88, "rms_fermi_velocity_1e5_m_per_s": 3.41, "resistivity_times_mean_free_path_1e-16_ohm_m2": 13.3, "lowest_plasma_frequency_eV": 3.37, "highest_plasma_frequency_eV": 4.11, "resistivity_times_mean_free_path_along_best_axis_1e-16_ohm_m2": 11.6, "resistivity_times_mean_free_path_along_worst_axis_1e-16_ohm_m2": 18.8, "spin_polarisation_of_current_percent": 21}, "ground_state": {"method": "r²SCAN", "program": "dft", "energy_above_hull_meV_per_atom": 30, "magnetic_order": "ferromagnetic"}, "notes_on_the_results": {"notes": ["The plasma frequency is 4.11 eV in the ab plane and 3.37 along c, with a root mean square of 3.88.", "The resistivity times λ is 11.6 × 10⁻¹⁶ Ω m² in the ab plane and 18.8 along c, with a harmonic mean of 13.3.", "The mean plasma frequency is 3.02 eV for the majority spin and 2.43 eV for the minority spin, which add in squares. In these sums the two spins have 0.26 and 0.31 states per eV and atom, with root-mean-square velocities of 3.95 and 2.89 × 10⁵ m/s. With one relaxation time, the current's spin polarisation is 21%, in favour of the majority spin."]}, "run_times": {"this_property": ["r²SCAN single point with band energies, 6 runs (12 atoms, 784 k-points, spin-polarised): from 22 s (bands at 60 k-points) to 45 s (bands at 320 k-points) on 16 vCPUs (AMD EPYC), summing to 3.2 min.", "BoltzTraP2, band interpolation and Boltzmann transport, 3 runs (12 atoms): from 11 s (21 bands, 156 irreducible k-points) to 13 s (22 bands, 60 irreducible k-points) on 4 vCPUs (AMD EPYC), summing to 36 s.", "Together these used 54 vCPU-minutes."]}}